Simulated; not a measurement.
{"formula": "Ba3Y2O6", "space_group": "I4/mmm", "property": "point defect", "of": {"defect": "K on Ba's site", "site": ["Ba", "4e", 0, 0, 0.1828]}, "method": {"name": "r²SCAN supercell at one k-point, searched from several starting structures in PBEsol, relaxed in VASP, given its energies by single points in our DFT code, corrected for its size, and set against HSE06's band edges", "program": "VASP 6.6.1 for the supercells' structures, with our DFT code for their energies, our DFT code for the band edges and the permittivity, and pydefect 0.10.1 for the correction", "known_error": "Twenty-four acceptors' levels were 0.26 eV from measured ones on average, and mostly too deep, and localised holes were up to 0.8 eV too deep; formation energies were 0.5 eV off for Schottky and Frenkel pairs, nearly all in halides, and a like calculation of neutral oxygen vacancies was 0.8 eV off. All those tests but the oxygen vacancies' had VASP's energies for the supercells, and not our DFT code's. The cells weren't relaxed again in our DFT code, which would usually change the energies only slightly. A capture's relaxation and emission peak are more sensitive to that."}, "notes": ["Charges from +1 to −1 were calculated, in a supercell of 55 atoms whose images lie 9.8 Å apart. There, at one mean-value k-point, away from Γ, VASP relaxed twelve defect structures with PBEsol, and then, with r²SCAN, the best at each charge that the defect held. A relaxation stops, often at its first step in the second functional, once it is predicted to gain under 4 meV more in the first or 8 meV in the second, and that gain is counted. One that runs out of steps may have up to 50 meV left. The size correction (after Kumagai and Oba) uses a static permittivity of 21 to 59 by axis. Of two sites it is on the one that is lowest at a charge of −1, by 0.36 eV in PBEsol. Its other charges were started only there, and on another site its levels may differ.", "The remaining notes are on the crystal's structure and ground state.", "The gap in r²SCAN is typically 20 to 30% too narrow, by our tests."], "caution": "Some of these results are doubtful; see the notes after them.", "structure": {"cell": {"a": 4.374, "c": 21.475}, "sites": [["Ba", "2a", 0, 0, 0], ["Ba", "4e", 0, 0, 0.1828], ["Y", "4e", 0, 0, 0.3987], ["O", "4e", 0, 0, 0.3001], ["O", "8g", 0, 0.5, 0.0826]], "relaxed_in": "r²SCAN", "starting_structure": "a calculated one from the Materials Project"}, "values": {"host_band_gap_eV": 3.99, "stable_charges": [1, 0, -1], "transition_levels": [{"charges": "+1/0", "above_valence_band_eV": null, "below_conduction_band_eV": null}, {"charges": "0/-1", "above_valence_band_eV": 0.69, "below_conduction_band_eV": 3.3, "kind": "hole localised at the defect"}], "formation_energy_with_fermi_level_at_valence_band_top_eV": {"+1": null, "0": 1.02, "-1": 1.71}, "formation_energy_with_fermi_level_in_mid_gap_eV": -0.28, "growth_for_these_energies": {"favours_the_defect": "most", "chemical_potentials_from_elements_at_0_K_eV": {"K": -1.72, "Ba": -4.42}, "in_equilibrium_with": ["the phases into which the crystal would decompose, in its place", "O₂ gas at 1000 K and 1 bar", "solid BaO from the Materials Project", "solid BaY₂O₄ from the Materials Project", "solid KYO₂ from the Materials Project"]}, "unpaired_electrons": {"+1": null, "0": 1, "-1": 0}, "capture_of_a_carrier": {"charge_before": 0, "captures": "electron", "zero_phonon_line_eV": 3.3, "relaxation_energy_eV": 0.94, "mean_phonon_energy_meV": 42, "huang_rhys_factor": 22.4, "classical_barrier_to_nonradiative_capture_eV": 1.47, "emission_peak_if_radiative_eV": 2.36, "emission_width_at_300_K_eV": 0.57}}, "ground_state": {"method": "r²SCAN", "program": "our DFT code", "energy_above_hull_meV_per_atom": 48, "magnetic_order": "none"}, "notes_on_the_results": {"notes": ["Aligned by the mean electrostatic potential, HSE06's valence-band top lies 0.74 eV below r²SCAN's, and its conduction-band bottom 0.34 eV above r²SCAN's, whose gap is 2.91 eV with the supercell's settings. Unless it is said below, a deep level stays put while those edges move, so its depth changes by that edge's shift.", "The formation energies and levels are from single points in our DFT code with r²SCAN, at the same k-point, on the structures that VASP relaxed: the perfect cell's and the defect's at charges of +1 and −1, and also as the trapped hole distorts it. The elements' energies are our DFT code's too, as the chemical potentials are. The structures, the spins, the orbitals that decide which states count and the relaxation that follows a capture are VASP's. So are r²SCAN's own gap and band edges above, and the energy by which the perfect crystal traps a carrier, which therefore compares only roughly with the energies here.", "At the level (0/−1) the hole is localised on a single O (one with 3 Ba, 1 K and 2 Y neighbours). Its energy is taken from the orbital that it empties, in the distorted cell with that orbital filled, since r²SCAN would spread it out, and moves with the valence-band top from r²SCAN to HSE06.", "At a charge of −1, it has 5 O at 2.65 to 3.10 Å, where Ba had 5 O at 2.52 to 3.07 Å. At a charge of +1, it has 8 O at 2.86 to 3.33 Å and 1 Y at 3.49 Å, where Ba had 8 O at 2.52 to 3.11 Å and 1 Y at 3.55 Å, and 2 O atoms have moved 1.0 to 1.1 Å off their sites, and two O have formed a bond of 1.52 Å. At a charge of 0 the defect has the localised hole. 61% of its orbital is on one O, with 19% in all on two more O nearby. The first O's 2 bonds to Y, of 2.22 Å, lengthen by 0.09 Å, its 3 bonds to Ba, of 2.84 to 2.98 Å, lengthen by between 0.02 and 0.13 Å, and its bond to K, of 3.01 Å, lengthens by 0.01 Å. Farther out, two O at 3.06 to 3.14 Å move most, by 0.12 to 0.16 Å inwards.", "These energies put the crystal 48 meV per atom above its competing phases of other formulas, so it is taken as level with them, which narrows the chemical potentials' range or fixes them.", "At a charge of 0 the defect can capture an electron from the conduction-band bottom, which frees 3.30 eV. The atoms then move, by 3.0 amu^½ Å in mass-weighted distance, and give 0.94 eV to phonons, so the emission peaks at 2.36 eV. Of that relaxation, 0.42 eV is the correction for the cell's size, mostly for the ions' polarisation beyond it. The motion and its forces are only those within the cell. By the forces that set off that motion, the phonons' mean energy is 42 meV, and so the Huang–Rhys factor is 22. That makes the band 0.47 eV wide at half its height in the cold, and 0.57 eV at 300 K. The two states' parabolas cross 1.5 eV up, which is the classical barrier to capture without light. Any error in HSE06's gap passes into these energies. Stiff modes rule the phonons' mean energy, so the Huang–Rhys factor is a lower bound. In our tests in GaN, this method's emission peaks were 0.15 to 0.9 eV too low.", "By this method a hole also traps itself in the perfect crystal, by 0.44 eV, so no more than the rest of its depth binds it to the defect.", "O₂ is taken as no richer than at 1000 K and 1 bar, and all else is at 0 K. With the Fermi level less than 2.28 eV below the conduction-band bottom its energy is below zero, so it would form until it had pushed the Fermi level back.", "By this method, the last hole at a charge of +1 is bound hardly more deeply, if at all, than one that traps itself in the perfect crystal, which gains 0.44 eV with its self-interaction avoided. So it may belong or pass to the host, and that charge may not be stable. The charge 0 is stable by only 0.06 eV, which is within this method's error, so it may not be stable at all. This K has no valence electron left to give once the defect's charge is −1, so at +1 the further holes are on the host's atoms. Only the nearest neighbours are listed, so longer bonds may be left out. HSE06 often makes so wide a gap too narrow, by a few tenths of an eV or, in the widest, by over 2 eV, so levels may lie further from one edge or both than is given, and one just inside the true gap may be missed. The edges' error also passes into the formation energies of charged states, and of those with a shallow or localised carrier.", "With two or more holes, this defect may have a lower structure than the search found, since two O atoms can then bond, and not every pair was tried. So the values that this is likeliest to change aren't given, and the others are for the structures that were found.", "The remaining notes are on the crystal's structure and ground state.", "Learned potentials relaxed some other structures of this formula and put them higher, and DFT didn't calculate them, so one may still be lower."]}, "run_times": {"this_property": ["Our DFT code, r²SCAN single point, 5 runs: from 3 s (11 atoms, 64 k-points) to 33 s (55 atoms, 1 k-point, charged cell) on 4 vCPUs, summing to 1.7 min.", "Our DFT code, HSE06 single point (11 atoms, 64 k-points): 11 min on 16 vCPUs (AMD EPYC).", "Our DFT code, r²SCAN single point with band energies (11 atoms, 147 k-points, bands at 4 k-points): 9 s on 4 vCPUs (AMD EPYC).", "Our DFT code, r²SCAN DFPT Γ-point phonons, permittivity and Born charges with their ground state (11 atoms, 72 k-points, further k-points of its own for the field's response): 20 s on 16 vCPUs (AMD EPYC).", "pydefect, finite-size charge corrections, 24 runs: 2 to 6 s each on 4 vCPUs (AMD EPYC), summing to 78 s.", "Our DFT code, r²SCAN single point with band energies (11 atoms, 147 k-points, bands at 15 k-points): 18 s on 4 vCPUs (Intel Xeon).", "Its runs, timed or not, include those on the perfect crystal, and any on an element, but not those behind its hull of competing phases."]}}